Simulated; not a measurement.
{"formula": "BaSi(PO4)2", "space_group": "C2/m", "property": "point defect", "of": {"defect": "C on O's site", "site": ["O", "8j", 0.0233, 0.2478, 0.3348]}, "method": {"name": "HSE06 supercell at one k-point, with the atoms held where r²SCAN left them after a search in PBEsol, and corrected for its size", "program": "VASP 6.6.1, with our DFT code for the band gap and the permittivities, and pydefect 0.10.1 for the correction", "known_error": "Only two deep acceptors' levels were checked, which were 0.06 and 0.13 eV deeper than measured."}, "notes": ["The remaining notes are on the crystal's structure and ground state.", "The gap in r²SCAN is typically 20 to 30% too narrow, by our tests."], "caution": "Some of these results are doubtful; see the notes after them.", "structure": {"cell": {"a": 7.902, "b": 4.974, "c": 7.658, "beta": 94.73}, "sites": [["Ba", "2a", 0, 0, 0], ["Si", "2c", 0, 0, 0.5], ["P", "4i", 0.3658, 0, 0.6909], ["O", "4i", 0.2171, 0, 0.5524], ["O", "4i", 0.3203, 0, 0.8793], ["O", "8j", 0.0233, 0.2478, 0.3348]], "relaxed_in": "r²SCAN", "starting_structure": "a calculated one from the Open Quantum Materials Database"}, "values": {"host_band_gap_eV": 7.39, "stable_charges": [4, 2, 0, -1, -2], "further_charges_may_be_stable": true, "transition_levels": [{"charges": "+4/+2", "above_valence_band_eV": 1.15, "below_conduction_band_eV": 6.24}, {"charges": "+2/0", "above_valence_band_eV": 2.85, "below_conduction_band_eV": 4.55}, {"charges": "0/-1", "above_valence_band_eV": 3.86, "below_conduction_band_eV": 3.53}, {"charges": "-1/-2", "above_valence_band_eV": 5.4, "below_conduction_band_eV": 2.0}]}, "ground_state": {"method": "r²SCAN", "program": "our DFT code", "energy_above_hull_meV_per_atom": 0, "magnetic_order": "none"}, "notes_on_the_results": {"notes": ["Charges from +4 to −2 were calculated, in a supercell of 96 atoms whose images lie 10.5 Å apart. There, at one mean-value k-point, away from Γ, VASP relaxed 26 defect structures with PBEsol, and then, with r²SCAN, the best at each charge that the defect held. A relaxation stops, often at its first step in the second functional, once it is predicted to gain under 4 meV more in the first or 8 meV in the second, and that gain is counted. One that runs out of steps may have up to 50 meV left. The size correction (after Kumagai and Oba) uses a static permittivity of 7.1 to 9.3 by axis. Of three sites it is on the one that is lowest at a charge of −2, by 0.37 and 0.82 eV in PBEsol. Its other charges were started only there, and on another site its levels may differ.", "VASP then ran HSE06 on seven of the defect's structures and on the perfect cell, with the atoms held. Those are the states that were stable in r²SCAN or might become so, and the hybrid hasn't tested any other charge. The valence-band top is the perfect cell's highest level, moved by r²SCAN's step from its k-point to the true top, and the gap of 7.4 eV is HSE06's by our DFT code.", "As the Fermi level rises through the gap, the defect's charge goes from +4 to +2, then 0, then −1, then −2. (+4/+2) lies 1.15 eV above the valence-band top and 6.24 eV below the conduction-band bottom. It takes more than one electron at once (negative U), and there the charge +3 lies 1.53 eV higher. (+2/0) lies 2.85 eV above the valence-band top and 4.55 eV below the conduction-band bottom. It takes more than one electron at once (negative U), and there the charge +1 lies 0.39 eV higher. (0/−1) lies 3.86 eV above the valence-band top and 3.53 eV below the conduction-band bottom. (−1/−2) lies 5.40 eV above the valence-band top and 2.00 eV below the conduction-band bottom.", "Counting from the valence-band top, the study from r²SCAN's energies, in the same gap, has (+4/+2) at 1.16 eV; (+2/0) at 2.63 eV; (0/−1) at 3.90 eV; (−1/−2) at 5.46 eV.", "At a charge of −2, it has 1 P at 1.60 Å and 1 Si at 1.77 Å, where O had 1 P at 1.55 Å and 1 Si at 1.79 Å. At a charge of −1, with one unpaired electron and 74% of the atoms' spin on one C, it has 1 P at 1.66 Å and 1 Si at 1.83 Å, where O had 1 P at 1.55 Å and 1 Si at 1.79 Å. At a charge of 0, with two unpaired electrons and 75% of the atoms' spin on one C, it has 1 P at 1.70 Å and 1 Si at 1.86 Å, where O had 1 P at 1.55 Å and 1 Si at 1.79 Å. At a charge of +2, it has 2 O at 1.44 Å and 1 Si at 1.82 Å, where O had 1 P at 1.55 Å and 1 Si at 1.79 Å (of which 1 P is now 1.87 Å away), and lies 1.4 Å off the site, and one O atom has moved 0.8 Å towards the defect's site. At a charge of +4, it has 1 O at 1.14 Å, where O had 1 P at 1.55 Å and 1 Si at 1.79 Å (of which 1 Si is now 3.39 Å away and 1 P is now 2.98 Å away), and lies 1.3 Å off the site, and one P atom has moved 2.0 Å away from the defect's site.", "At a charge of 0, HSE06 leaves a force of 0.7 eV/Å, net of any in the perfect cell, on an atom, so that state might gain up to some tenths of an eV by relaxing.", "No charge more positive than +4 was calculated, though it may reach one, so a level may be missing. Each charge's spin was chosen at a k-point that splits degenerate levels, and in PBEsol unless another came close there, so a higher one may be the true one. Only the nearest neighbours are listed, so longer bonds may be left out.", "HSE06 often makes so wide a gap too narrow, by a few tenths of an eV or, in the widest, by over 2 eV, so levels may lie further from one edge or both than is given, and one just inside the true gap may be missed."]}, "run_times": {"this_property": ["Our DFT code, r²SCAN single point (12 atoms, 64 k-points): 7 s on 4 vCPUs (AMD EPYC).", "Our DFT code, HSE06 single point with band energies (12 atoms, 36 k-points, bands at 2 k-points): 30 s on 16 vCPUs (AMD EPYC).", "Our DFT code, r²SCAN single point with band energies (12 atoms, 147 k-points, bands at 4 k-points): 12 s on 4 vCPUs (AMD EPYC).", "Our DFT code, r²SCAN DFPT Γ-point phonons, permittivity and Born charges with their ground state (12 atoms, 64 k-points, further k-points of its own for the field's response): 18 s on 16 vCPUs (AMD EPYC).", "pydefect, finite-size charge corrections, 34 runs: 2 to 4 s each on 4 vCPUs (AMD EPYC), summing to 87 s.", "Its runs, timed or not, include those on the perfect crystal, and the semilocal search for the defect's structures."]}}